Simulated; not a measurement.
{"material": "amorphous P₀.₇Ta₀.₃O₂.₅ on 3C-SiC", "family": "amorphous insulators on silicon, germanium and other cubic channels", "design": {"channel": "3C-SiC", "host": "P", "guest": "Ta", "share": 0.3, "nitrogen": 0}, "what": "one cell of amorphous P₀.₇Ta₀.₃O₂.₅", "formula": "Ta9O75P21", "method": "Quenched from the melt with the learned potential PET-MAD, which also gave the vibrations, and relaxed with its cell in r²SCAN (our DFT code). The gap with vibrations is from one snapshot, so its difference from the gap at rest is noisy. A gap is at Γ. It passes over one filled level for every 20 anions, and up to as many empty ones that are spread over fewer than ten atoms. The optical permittivity is from r²SCAN in VASP.", "check_against_measurements": {"summary": "This method failed its check, against internal photoemission from one group on 12 channels and photoemission from seven groups on silicon. Between channels, a change in the insulator's conduction edge over the channel's valence edge was 0.68 eV off (root mean square), where 0.5 was allowed and predicting no change gives 0.70. A change of insulator was 0.69 eV off for electrons, against 0.64, and 0.87 for holes, against 0.92. Without silica, both were about twice as far off as predicting no change. Against internal photoemission, the conduction edges of insulators other than silica lay 0.5 eV too low on silicon, on average, and 0.5 eV too high on germanium. Barriers for holes were 0.7 eV too high on average, and Al₂O₃'s and HfO₂'s on silicon 0.9 to 2.3 eV too high. Nine of the alloy channels weren't compared, SiGe among them. The channel's gap, which the barrier for electrons subtracts, is unchecked, as are the density, the permittivity and the bonds.", "properties": {}}, "caveats": ["By our own rule, a cell is partly crystallised if its cations' strongest Bragg peak is over half a perfect crystal's. Glassy ones have 0.15 to 0.4 of it, and some lie between.", "The hybrid's gaps of these glasses can miss those of real films by about 2 eV either way. Silica's is 9.9 eV against a measured 8.9 (Afanas'ev and Stesmans, 2000)."], "quench_ps": 13.8, "partly_crystallised": false, "density_g_cm3": 3.584, "optical_permittivity_zz": 2.618, "gap_ev": {"r2scan": 3.535, "hse06": 4.698, "dielectric_dependent_pbe0": 6.756, "dielectric_dependent_pbe0_with_vibrations": 6.19}, "cations": {"P": {"anions_around": 4.0, "median_bond_angstrom": 1.546}, "Ta": {"anions_around": 5.889, "median_bond_angstrom": 1.984}}, "largest_force_left_ev_angstrom": 0.049, "structure_from_learned_potential": {"lattice_angstrom": [[11.897, 0.0, 0.0], [0.0, 11.897, 0.0], [0.0, 0.0, 11.897]], "sites_fractional": [["P", 0.0381, 0.9564, 0.1209], ["O", 0.5314, 0.7708, 0.0398], ["O", 0.8465, 0.2795, 0.8481], ["P", 0.3377, 0.1676, 0.0759], ["O", 0.3553, 0.8366, 0.7245], ["O", 0.2745, 0.4605, 0.0085], ["O", 0.8706, 0.1708, 0.6712], ["O", 0.8018, 0.132, 0.2893], ["O", 0.5643, 0.8559, 0.7025], ["O", 0.46, 0.0305, 0.6342], ["O", 0.4254, 0.3301, 0.2918], ["O", 0.6125, 0.2475, 0.6515], ["O", 0.4747, 0.7655, 0.2393], ["O", 0.7319, 0.0264, 0.4939], ["Ta", 0.2322, 0.0293, 0.3016], ["P", 0.8873, 0.5489, 0.1058], ["O", 0.3216, 0.8982, 0.2827], ["O", 0.3207, 0.2187, 0.6159], ["P", 0.5309, 0.3312, 0.3534], ["Ta", 0.341, 0.3367, 0.9261], ["O", 0.4778, 0.8734, 0.4281], ["P", 0.9251, 0.2037, 0.7851], ["P", 0.3937, 0.0808, 0.8667], ["O", 0.7737, 0.8441, 0.3917], ["O", 0.934, 0.7273, 0.2761], ["O", 0.1461, 0.1131, 0.6356], ["O", 0.2394, 0.3238, 0.8053], ["Ta", 0.8129, 0.2885, 0.0173], ["O", 0.6582, 0.0422, 0.7078], ["O", 0.2228, 0.5769, 0.4764], ["O", 0.4751, 0.6728, 0.6327], ["O", 0.0566, 0.8311, 0.1091], ["P", 0.493, 0.6754, 0.9593], ["P", 0.3019, 0.5691, 0.0767], ["O", 0.4247, 0.2027, 0.852], ["O", 0.9826, 0.0122, 0.0204], ["O", 0.4262, 0.2586, 0.0618], ["O", 0.712, 0.2591, 0.1402], ["O", 0.9432, 0.0867, 0.842], ["Ta", 0.7625, 0.4309, 0.4439], ["P", 0.5477, 0.9827, 0.7155], ["O", 0.3418, 0.7115, 0.3786], ["P", 0.5639, 0.8263, 0.1593], ["P", 0.8703, 0.0249, 0.9397], ["Ta", 0.296, 0.0693, 0.6122], ["O", 0.0393, 0.257, 0.7706], ["O", 0.4672, 0.4232, 0.893], ["P", 0.7371, 0.2336, 0.2654], ["O", 0.8267, 0.9155, 0.9092], ["O", 0.8529, 0.459, 0.0258], ["Ta", 0.7316, 0.1562, 0.5943], ["Ta", 0.0576, 0.6753, 0.1741], ["P", 0.5523, 0.3566, 0.5981], ["P", 0.0108, 0.0042, 0.341], ["O", 0.9428, 0.2642, 0.0771], ["O", 0.1875, 0.633, 0.085], ["O", 0.4618, 0.3989, 0.6678], ["O", 0.8454, 0.8733, 0.5932], ["O", 0.7919, 0.3469, 0.306], ["O", 0.609, 0.4341, 0.3578], ["O", 0.6752, 0.7717, 0.1953], ["O", 0.2119, 0.6164, 0.6938], ["O", 0.6568, 0.3762, 0.9644], ["O", 0.1089, 0.9189, 0.3426], ["O", 0.2382, 0.2193, 0.0125], ["O", 0.7623, 0.2638, 0.4933], ["O", 0.0494, 0.5314, 0.5839], ["O", 0.1484, 0.0138, 0.146], ["Ta", 0.7834, 0.704, 0.3008], ["O", 0.1494, 0.6778, 0.3098], ["O", 0.9529, 0.9796, 0.2228], ["O", 0.9932, 0.5239, 0.184], ["O", 0.9368, 0.6576, 0.0525], ["O", 0.942, 0.4448, 0.4161], ["O", 0.4983, 0.0037, 0.8405], ["O", 0.6411, 0.5071, 0.7913], ["O", 0.3714, 0.0586, 0.997], ["O", 0.7894, 0.5828, 0.1837], ["O", 0.5706, 0.5754, 0.9824], ["O", 0.0797, 0.1132, 0.3415], ["O", 0.2971, 0.0494, 0.7899], ["O", 0.1795, 0.7868, 0.4976], ["O", 0.762, 0.595, 0.4086], ["P", 0.4098, 0.8186, 0.343], ["P", 0.2155, 0.6979, 0.4222], ["O", 0.3661, 0.5576, 0.1795], ["O", 0.0441, 0.3226, 0.563], ["O", 0.2849, 0.0532, 0.4489], ["O", 0.4984, 0.7209, 0.8418], ["P", 0.1841, 0.5426, 0.6014], ["O", 0.7953, 0.1153, 0.987], ["P", 0.5964, 0.4618, 0.8953], ["P", 0.8125, 0.9233, 0.487], ["O", 0.5552, 0.9477, 0.1539], ["P", 0.4551, 0.7643, 0.7107], ["O", 0.6131, 0.2281, 0.3186], ["O", 0.3207, 0.1235, 0.1957], ["O", 0.8605, 0.4346, 0.5957], ["O", 0.5085, 0.3, 0.4834], ["P", 0.9752, 0.4307, 0.5386], ["O", 0.2249, 0.4196, 0.6057], ["O", 0.926, 0.9893, 0.4338], ["O", 0.6494, 0.4358, 0.5641], ["Ta", 0.1699, 0.2783, 0.6671], ["O", 0.3674, 0.6474, 0.9831]]}, "structure_after_r2scan": {"lattice_angstrom": [[11.603, 0.292, -0.342], [0.292, 11.601, 0.084], [-0.342, 0.084, 11.994]], "sites_fractional": [["P", 0.0331, 0.9581, 0.1294], ["O", 0.5038, 0.7936, 0.0311], ["O", 0.872, 0.2688, 0.8594], ["P", 0.3467, 0.1668, 0.0797], ["O", 0.3565, 0.8748, 0.6691], ["O", 0.2724, 0.4652, 0.0097], ["O", 0.8749, 0.1708, 0.6747], ["O", 0.7756, 0.1369, 0.2915], ["O", 0.5724, 0.8566, 0.7097], ["O", 0.4844, 0.0481, 0.6415], ["O", 0.388, 0.3583, 0.2977], ["O", 0.6113, 0.2492, 0.6501], ["O", 0.4838, 0.7636, 0.2364], ["O", 0.7277, 0.0251, 0.495], ["Ta", 0.2371, 0.0347, 0.3058], ["P", 0.9013, 0.5417, 0.1114], ["O", 0.3219, 0.8918, 0.286], ["O", 0.3224, 0.1971, 0.639], ["P", 0.5045, 0.3486, 0.3494], ["Ta", 0.342, 0.3401, 0.9269], ["O", 0.4955, 0.8628, 0.4282], ["P", 0.9335, 0.1774, 0.7939], ["P", 0.4091, 0.0798, 0.8755], ["O", 0.7693, 0.8568, 0.3699], ["O", 0.939, 0.7251, 0.2807], ["O", 0.1509, 0.089, 0.6239], ["O", 0.2326, 0.328, 0.8066], ["Ta", 0.8143, 0.2823, 0.0196], ["O", 0.688, 0.0361, 0.7213], ["O", 0.255, 0.5637, 0.489], ["O", 0.4657, 0.6819, 0.6323], ["O", 0.0606, 0.8295, 0.1253], ["P", 0.471, 0.698, 0.9471], ["P", 0.316, 0.5715, 0.0733], ["O", 0.4333, 0.2054, 0.8601], ["O", 0.9661, 0.0026, 0.0245], ["O", 0.4319, 0.2614, 0.0703], ["O", 0.6999, 0.2709, 0.1301], ["O", 0.9148, 0.0522, 0.8388], ["Ta", 0.7458, 0.4404, 0.4425], ["P", 0.5705, 0.9906, 0.726], ["O", 0.3644, 0.6963, 0.3781], ["P", 0.5559, 0.8351, 0.1521], ["P", 0.8467, 0.0109, 0.9444], ["Ta", 0.3046, 0.0389, 0.6164], ["O", 0.0602, 0.1944, 0.7872], ["O", 0.4619, 0.4343, 0.889], ["P", 0.7137, 0.2454, 0.2574], ["O", 0.7955, 0.9002, 0.9326], ["O", 0.8719, 0.448, 0.033], ["Ta", 0.733, 0.1569, 0.5929], ["Ta", 0.0679, 0.6709, 0.1899], ["P", 0.5414, 0.3597, 0.5918], ["P", 0.0129, 0.0091, 0.3456], ["O", 0.9363, 0.2353, 0.0986], ["O", 0.2047, 0.6351, 0.109], ["O", 0.4471, 0.4032, 0.6558], ["O", 0.8554, 0.8523, 0.5715], ["O", 0.7657, 0.3581, 0.303], ["O", 0.5828, 0.4511, 0.36], ["O", 0.6764, 0.7753, 0.1681], ["O", 0.2206, 0.577, 0.701], ["O", 0.6674, 0.3971, 0.9485], ["O", 0.1159, 0.9204, 0.351], ["O", 0.2426, 0.2181, 0.0082], ["O", 0.7603, 0.27, 0.4957], ["O", 0.0584, 0.5324, 0.5574], ["O", 0.1427, 0.0203, 0.1504], ["Ta", 0.7833, 0.7082, 0.2881], ["O", 0.1609, 0.6691, 0.3278], ["O", 0.949, 0.986, 0.2273], ["O", 0.0096, 0.5154, 0.1969], ["O", 0.9476, 0.6515, 0.059], ["O", 0.9297, 0.4211, 0.4217], ["O", 0.5243, 0.0068, 0.8499], ["O", 0.6184, 0.525, 0.7729], ["O", 0.3913, 0.0569, 0.0043], ["O", 0.7984, 0.5784, 0.1813], ["O", 0.5652, 0.6025, 0.9591], ["O", 0.0796, 0.1198, 0.3449], ["O", 0.3104, 0.0399, 0.8028], ["O", 0.2132, 0.7821, 0.5058], ["O", 0.7512, 0.6052, 0.398], ["P", 0.4219, 0.8109, 0.343], ["P", 0.2425, 0.6874, 0.4331], ["O", 0.4147, 0.5559, 0.1526], ["O", 0.0217, 0.3266, 0.6036], ["O", 0.2997, 0.0499, 0.4507], ["O", 0.4488, 0.7596, 0.8337], ["P", 0.1953, 0.5182, 0.5974], ["O", 0.7752, 0.1152, 0.9797], ["P", 0.5891, 0.479, 0.8798], ["P", 0.8138, 0.921, 0.4743], ["O", 0.5424, 0.9592, 0.1609], ["P", 0.4551, 0.7846, 0.6973], ["O", 0.5828, 0.2479, 0.2957], ["O", 0.3276, 0.1213, 0.1971], ["O", 0.8512, 0.4737, 0.5909], ["O", 0.5013, 0.2998, 0.4764], ["P", 0.9661, 0.4366, 0.544], ["O", 0.2214, 0.3878, 0.5882], ["O", 0.9255, 0.9964, 0.4331], ["O", 0.6364, 0.4414, 0.5618], ["Ta", 0.1709, 0.2566, 0.6748], ["O", 0.3492, 0.6575, 0.9702]]}, "run_times": ["r²SCAN and HSE06 on the channel's crystal in our DFT code (8 atoms): 9 s on 16 vCPUs (AMD EPYC).", "melt, quench and vibrations of the glass with PET-MAD, 6 runs (105 atoms): 1,469 to 3,062 s each on 4 vCPUs (AMD EPYC, Intel Xeon).", "r²SCAN relaxation of the glass in our DFT code, 6 runs (105 atoms): 200 to 850 s each on 16 vCPUs (AMD EPYC, Intel Xeon).", "levels of the glass in our DFT code, once with HSE06 and twice with dielectric-dependent PBE0, 6 runs (105 atoms): 244 to 574 s each on 16 vCPUs (AMD EPYC, Intel Xeon).", "melt and quench of the insulator on the channel with PET-MAD, 10 runs (234 atoms): 765 to 1,192 s each on 16 vCPUs (AMD EPYC).", "r²SCAN relaxation of the stack in our DFT code, 10 runs (234 atoms): 120 to 383 s each on 16 vCPUs (AMD EPYC, Intel Xeon)."]}